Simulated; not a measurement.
{"formula": "CaCo2GeAs", "space_group": "I4mm", "property": "magnetic ordering temperature, exchange couplings and magnons", "method": {"name": "r²SCAN linear response, with a classical Monte Carlo", "program": "The DFT code and UppASD 6.0.2"}, "notes": ["The spins are turned slightly, with all the electrons free to relax, and the energy is mapped on E = −Σ J e·e over pairs of unit vectors, so a positive J favours parallel spins.", "The Curie–Weiss temperature is much rougher than an ordering temperature, and can have the wrong sign where couplings compete.", "A coupling's neighbours are the number of such pairs that an atom of its first site has, on average.", "The remaining notes are on the crystal's structure and ground state.", "r²SCAN puts the magnetic metals Cr, Fe and Co too low in energy beside many of their compounds, so one that has been made can seem unstable, most of all where that element is among its competing phases.", "r²SCAN can give a metal moments that are too large, or that the real one lacks, and can choose the wrong order."], "caution": "Some of these results are doubtful; see the notes after them.", "values": {"neel_temperature_K": 127, "mean_field_temperature_K": 198, "curie_weiss_temperature_K": -179, "model_keeps_the_order": true, "magnon_bandwidth_meV": 207, "fastest_magnon_speed_km_per_s": 98, "mean_spins_with_what_they_induce_μB": {"Co": 0.76}, "chief_couplings": [{"pair": "Co–Co", "distance_Å": 2.82, "neighbours": 2, "spins": "opposed", "J_meV": -10.1}, {"pair": "Co–Co", "distance_Å": 2.82, "neighbours": 2, "spins": "parallel", "J_meV": -3.6}, {"pair": "Co–Co", "distance_Å": 3.98, "neighbours": 2, "spins": "opposed", "J_meV": -10.1}, {"pair": "Co–Co", "distance_Å": 3.98, "neighbours": 2, "spins": "opposed", "J_meV": -6.9}, {"pair": "Co–Co", "distance_Å": 5.63, "neighbours": 2, "spins": "parallel", "J_meV": 6.5}, {"pair": "Co–Co", "distance_Å": 5.63, "neighbours": 2, "spins": "parallel", "J_meV": -0.1}, {"pair": "Co–Co", "distance_Å": 6.3, "neighbours": 4, "spins": "parallel", "J_meV": -0.9}, {"pair": "Co–Co", "distance_Å": 6.3, "neighbours": 4, "spins": "opposed", "J_meV": -0.1}, {"pair": "Co–Co", "distance_Å": 6.46, "neighbours": 8, "spins": "parallel", "J_meV": 0.4}, {"pair": "Co–Co", "distance_Å": 8.45, "neighbours": 2, "spins": "parallel", "J_meV": 1.2}, {"pair": "Co–Co", "distance_Å": 8.45, "neighbours": 2, "spins": "opposed", "J_meV": 0.6}, {"pair": "Co–Co", "distance_Å": 8.9, "neighbours": 8, "spins": "opposed", "J_meV": {"from": -0.8, "to": 0.0}}]}, "structure": {"cell": {"a": 3.982, "c": 10.182}, "sites": [["Ca", "2a", 0, 0, 0], ["Co", "4b", 0, 0.5, 0.2485], ["Ge", "2a", 0, 0, 0.3655], ["As", "2a", 0, 0, 0.6324]], "relaxed_in": "r²SCAN", "starting_structure": "a calculated one from the Open Quantum Materials Database"}, "ground_state": {"method": "r²SCAN", "program": "dft", "energy_above_hull_meV_per_atom": 48, "magnetic_order": "antiferromagnetic"}, "notes_on_the_results": {"notes": ["The state that began with all its spins parallel has moments of quite other sizes, and lies 10 meV per spin above this order in r²SCAN, which is far less than in the model. So its spins don't follow the model, and none of these values can be relied on.", "In this calculation it is a metal.", "All of one atom's couplings add up to: Co +63.5 meV. In such a sum each counts as positive where it favours this order. The model fades them out between 12 and 24 Å, and each sum is of the faded ones, though the chief couplings are given whole. Pairs that the crystal's symmetry relates have different couplings in this order, which no Heisenberg model on a rigid lattice would give. One cause may be that the order strains the cell, so that the pairs' lengths differ from those listed by up to 0.11 Å. The couplings are therefore averaged for all but the magnons, and then add up to: Co +51.2 meV. In the model, parallel spins lie 49 meV per spin above this order, with the structure held.", "Cooled in UppASD, the model ends in a spiral or canted state, 0.07 meV per spin below this order. That gain is only 0.3% of the cooled state's energy. In that state the Co–Co pairs at 6.46 Å that are parallel in this order have a mean cosine of +0.84, and the Co–Co pairs at 10.26 Å that are parallel in this order have a mean cosine of +0.84. That is so near to this order that it counts as the same. But the DFT code, with all the couplings that its k-mesh gives and none faded out, warned that the order is unstable. So it is doubtful that the order holds, though the model keeps it.", "Moments this small change their size as they turn, which the model leaves out, so the temperatures may be wrong by a factor of two or more. Couplings that oppose this order cancel 36% of those that favour it. The Monte Carlo's figure is sensitive to errors in that share.", "The magnons are from linear spin-wave theory without anisotropy. The long waves' speed in the slowest direction couldn't be settled. The higher magnons would be broadened by the electrons' spin flips. The model holds these small moments at a fixed size, so its magnons may be far off.", "The response is on a k-mesh of 675 points, with a smearing of 0.1 eV.", "A metal's distant couplings converge slowly. In our test on 142 metals of up to 16 atoms, by the force theorem, a k-mesh 1.5 times as fine, with the couplings faded out by 36 Å, changed the mean-field temperature by a median 1%. It changed those stiffnesses and magnon speeds that we would give as values by a median 3%, and one in ten by over 14%, and it reversed the order's stability against small turns in 9 of the metals.", "The remaining notes are on the crystal's structure and ground state.", "In its magnetic order, a distortion strains the crystal by up to 1.3%, which is averaged out in the structure that is given."]}, "run_times": {"this_property": ["r²SCAN single point (10 atoms, 96 k-points, spin-polarised, light settings): 12 s on 4 vCPUs (AMD EPYC).", "r²SCAN single point with exchange couplings (10 atoms, 675 k-points, spin-polarised): 16 min on 16 vCPUs (Intel Xeon).", "UppASD, classical Heisenberg Monte Carlo temperature scan with the model's ground state and spin waves (4 spins and 2,888 couplings per cell, supercells of some thousands of spins): 18 min on 4 vCPUs (AMD EPYC).", "Together these used 5.4 vCPU-hours."]}}